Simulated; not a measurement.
{"formula": "Ga4Sb3As", "space_group": "P-43m", "property": "point defect", "of": {"defect": "Sb on Ga's site"}, "method": {"name": "HSE06 supercell at one k-point, with the atoms held where r²SCAN+rVV10 left them after a search in PBEsol, and corrected for its size", "program": "VASP 6.6.1, with our DFT code for the band gap and the permittivities, and pydefect 0.10.1 for the correction", "known_error": "This sort of defect wasn't checked systematically, but donors' levels deeper than 0.1 eV were 0.3 eV from measured ones on average, and anion vacancies' 0.5 eV."}, "notes": ["Only the nearest neighbours are listed, so longer bonds may be left out.", "The remaining notes are on the crystal's structure and ground state.", "With spin–orbit coupling a gap in r²SCAN+rVV10 is usually too narrow, so it needn't be nearer the real one than the gap without."], "caution": "Some of these results are doubtful; see the notes after them.", "structure": {"cell": {"a": 5.993}, "sites": [["Ga", "4e", 0.241, 0.241, 0.241], ["Sb", "3c", 0, 0.5, 0.5], ["As", "1a", 0, 0, 0]], "relaxed_in": "r²SCAN+rVV10", "starting_structure": "an ordered model of a disordered alloy, made by putting other elements into a structure from the Materials Project or the Crystallography Open Database and relaxing it with the learned potential PET-OMat"}, "values": {"host_band_gap_eV": 0.47, "stable_charges": [2, 1, 0], "further_charges_may_be_stable": true, "transition_levels": [{"charges": "+2/+1", "above_valence_band_eV": 0.34, "below_conduction_band_eV": 0.12}, {"charges": "+1/0", "above_valence_band_eV": null, "below_conduction_band_eV": null}]}, "ground_state": {"method": "r²SCAN+rVV10", "program": "our DFT code", "energy_above_hull_meV_per_atom": 24, "magnetic_order": "none"}, "notes_on_the_results": {"notes": ["Charges from +2 to 0 were calculated, in a supercell of 48 atoms whose images lie 10.4 Å apart. There, at one mean-value k-point, away from Γ, VASP relaxed ten defect structures with PBEsol, and then, with r²SCAN+rVV10, the best at each charge that the defect held. A relaxation stops, often at its first step in the second functional, once it is predicted to gain under 4 meV more in the first or 8 meV in the second, and that gain is counted. One that runs out of steps may have up to 50 meV left. The size correction (after Kumagai and Oba) uses a static permittivity of 14.5, from our DFT code's perturbation theory with r²SCAN. That functional gives this crystal a direct gap of only 0.37 eV, so the permittivity is a rough one, from a coarse k-mesh that avoids the points of high symmetry.", "VASP then ran HSE06 on four of the defect's structures and on the perfect cell, with the atoms held. Those are the states that were stable in r²SCAN or might become so, and the hybrid hasn't tested any other charge. The valence-band top is the perfect cell's highest level, moved by r²SCAN's step from its k-point to the true top, and the gap of 0.5 eV is HSE06's by our DFT code. Spin–orbit coupling is left out, and may narrow that gap by up to a few tenths of an eV.", "As the Fermi level rises through the gap, the defect's charge goes from +2 to +1, then 0. (+2/+1) lies 0.34 eV above the valence-band top and 0.12 eV below the conduction-band bottom. (+1/0) isn't settled: at a charge of 0, a further electron may well be held like the one before it, but this method can't show by how much. It isn't known whether the defect can turn negative.", "Counting from the valence-band top, the study from r²SCAN+rVV10's energies, in the same gap, has (+2/+1) at 0.17 eV; (+1/0) not settled.", "At a charge of +2, it has 1 As at 2.67 Å and 3 Sb at 2.81 Å, where Ga had 1 As at 2.50 Å and 3 Sb at 2.63 Å. At a charge of +1, with one unpaired electron and 44% of the atoms' spin on one As and one Sb, it has 1 As at 2.78 Å and 3 Sb at 2.83 Å, where Ga had 1 As at 2.50 Å and 3 Sb at 2.63 Å.", "These further numbers aren't settled. By HSE06's own states, at +2, +1 and 0, (+1/0) lies 0.18 eV inside the conduction band.", "The remaining notes are on the crystal's structure and ground state.", "In r²SCAN+rVV10, a gap as narrow as this crystal's is often half the real one, or less."]}, "run_times": {"this_property": ["Our DFT code, r²SCAN single point, 2 runs (8 atoms): 6 s (54 k-points) and 9 s (256 k-points) on 4 vCPUs (AMD EPYC).", "Our DFT code, r²SCAN single point with band energies, 4 runs (8 atoms): from 7 s (108 k-points, bands at 3 k-points) to 15 s (108 k-points, bands at 51 k-points) on 4 vCPUs (AMD EPYC), summing to 39 s.", "Our DFT code, HSE06 single point with band energies, 2 runs (8 atoms, 5×5×5 k-mesh): 58 s (bands at 3 k-points) and 59 s (bands at 1 k-point) on 16 vCPUs (AMD EPYC).", "Our DFT code, r²SCAN DFPT permittivity and Born charges with their ground state (8 atoms, 54 k-points): 1.9 min on 4 vCPUs (AMD EPYC).", "Our DFT code, r²SCAN DFPT Γ-point phonons with their ground state (8 atoms, 54 k-points): 10 min on 4 vCPUs (AMD EPYC).", "pydefect, finite-size charge corrections, 9 runs: 2 to 3 s each on 4 vCPUs, summing to 20 s.", "Its runs, timed or not, include those on the perfect crystal, and the semilocal search for the defect's structures."]}}